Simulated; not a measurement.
{"formula": "Ce2PdGa12", "space_group": "P4/nbm", "property": "electric field gradients and quadrupole couplings", "method": {"name": "r²SCAN", "program": "dft", "known_error": "In our tests on 74 crystals, none a known magnet or with a U, 83 quadrupole couplings lay typically 10% from the measured ones, but small ones can be far off, and in four salts with nearly degenerate d orbitals Fe's Mössbauer splittings were mostly 1.6 to 3 times too large."}, "notes": ["Spin–orbit coupling is left out, which can move the gradients at and beside Ce. In our tests it moved some heavy elements' by next to nothing, and Bi's in Bi₂Se₃ by over half.", "The gradients are those of the magnetic state, whose order, uneven filling of the orbitals or slight distortion can give a site a gradient or an asymmetry that the structure's symmetry forbids. An NQR line leaves out the hyperfine field of that order, which would split it.", "The remaining notes are on the crystal's structure and ground state.", "r²SCAN leaves the 4f electron of trivalent Ce at the Fermi level, which can make an insulator a metal. A partly filled 4f shell has several states in r²SCAN, and a calculation can end in one that is up to 0.1 eV per atom above the lowest.", "r²SCAN can give a metal moments that are too large, or that the real one lacks, and can choose the wrong order."], "caution": "Some of these results are doubtful; see the notes after them.", "structure": {"origin_choice": 2, "cell": {"a": 6.112, "c": 15.432}, "sites": [["Ce", "4h", 0.75, 0.25, 0.2448], ["Pd", "2c", 0.75, 0.25, 0], ["Ga", "4g", 0.25, 0.25, 0.1842], ["Ga", "4g", 0.25, 0.25, 0.3428], ["Ga", "8m", 0.0002, 0.9998, 0.0881], ["Ga", "8m", 0.0707, 0.9293, 0.5712]], "relaxed_in": "r²SCAN", "starting_structure": "a measured one from the Crystallography Open Database"}, "values": {"sites": null}, "ground_state": {"method": "r²SCAN", "program": "dft", "energy_above_hull_meV_per_atom": 3, "magnetic_order": "antiferromagnetic"}, "notes_on_the_results": {"notes": ["The gradients are for atoms at rest. Vzz is the tensor's principal value of largest size, in 10²¹ V/m², and η its asymmetry. C_Q is the size of eQVzz/h, for ⁶⁹Ga, which has spin 3/2 and Q = +171 mb (Stone, IAEA, INDC(NDS)-0833, 2021). A site's number counts its element's sites in the structure's order. None is given as a value, since a gradient at Ga didn't settle.", "At Ga1, Vzz = −1.56 along c (towards a neighbouring Ga) and η = 0.13, so ⁶⁹Ga has C_Q = 6.47 MHz and its NQR line at 3.24 MHz. A coarser mesh of k-points changes it by 15%.", "The gradient at Ga2 didn't settle, since its Vzz of about −0.41 changes by 0.32 on a coarser mesh of k-points.", "At Ga3, Vzz = +7.47 at right angles to c and η = 0.02, so ⁶⁹Ga has C_Q = 30.9 MHz and its NQR line at 15.4 MHz.", "At Ga4, Vzz = −9.71 towards a neighbouring Ga and η = 0.64, so ⁶⁹Ga has C_Q = 40.2 MHz and its NQR line at 21.4 MHz.", "By Löwdin's projections, Ga1's p orbital along the axis of Vzz holds 0.77 electrons, and the two across it 0.75 each on average; Ga3's p orbital along the axis of Vzz holds 0.57 electrons, and the two across it 0.75 each on average; Ga4's p orbital along the axis of Vzz holds 0.76 electrons, and the two across it 0.57 each on average. These counts move charge from anions to cations, so they compare only between sites with like neighbours, and to about 0.03 electron. In our tests an imbalance of under 0.2 electron followed the gradient poorly.", "Vzz at other sites: Ce −10.3 to −0.7, Pd +0.27. Vzz at Ce is unsure, since the f shell may be partly filled, and this calculation can't be relied on for which of its orbitals are filled. Vzz at Pd is unsure, since it changes much with the k-points.", "At another element's site that isn't called unsure, a coarser mesh of k-points may change the gradient by up to a quarter, or by 0.04 × 10²¹ V/m² where it is small."]}, "run_times": {"this_property": ["r²SCAN single point with electric field gradients, 2 runs (60 atoms, spin-polarised): 12 min (75 k-points) and 15 min (100 k-points) on 16 vCPUs (Intel Xeon).", "r²SCAN single point (60 atoms, 100 k-points, spin-polarised): 12 min on 16 vCPUs (AMD EPYC).", "Together these used 10 vCPU-hours."]}}